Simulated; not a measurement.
{"formula": "Ta4Co5As5", "space_group": "I-4", "property": "effective masses", "method": {"name": "r²SCAN without spin–orbit coupling or phonons, as the bare bands' conductivity masses, averaged over each edge's carriers at 300 K", "program": "The DFT code and BoltzTraP2 26.3.1"}, "notes": ["A carrier's mass is the harmonic mean over directions.", "The distance to the next band is the least at one k-point, among the states within 0.1 eV of the edge.", "Spin–orbit coupling on its heavy atoms can change the masses markedly.", "Coordinates of k are in the reciprocal axes of the conventional cell.", "The remaining notes are on the crystal's structure and ground state.", "The gap in r²SCAN is typically 20 to 30% too narrow, by our tests."], "caution": "Some of these results are doubtful; see the notes after them.", "structure": {"cell": {"a": 8.854, "c": 5.656}, "sites": [["Ta", "8g", 0.0979, 0.2003, 0.2517], ["Co", "2a", 0, 0, 0], ["Co", "8g", 0.1061, 0.7095, 0.4876], ["As", "2c", 0, 0.5, 0.25], ["As", "8g", 0.0946, 0.2124, 0.7512]], "relaxed_in": "r²SCAN", "starting_structure": "a calculated one from the Open Quantum Materials Database"}, "values": {"electron_mass_mₑ": 1.7, "electron_masses_by_direction_mₑ": {"in the ab plane": 1.8, "along c": 1.5}, "electron_density_of_states_mass_mₑ": 6.0, "effective_density_of_conduction_states_at_300_K_per_cm3": 3.7e+20, "conduction_bottom_at": "near k = (0.67, 0, 0)", "distance_to_the_next_conduction_band_eV": 0.01, "hole_mass_mₑ": 6.0, "hole_masses_by_direction_mₑ": {"in the ab plane": 11, "along c": 3.1}, "hole_density_of_states_mass_mₑ": 11, "effective_density_of_valence_states_at_300_K_per_cm3": 9.6e+20, "valence_top_at": "near k = (0, 0, 0.58)", "distance_to_the_next_valence_band_eV": 0.0}, "ground_state": {"method": "r²SCAN", "program": "dft", "energy_above_hull_meV_per_atom": 0, "magnetic_order": "none"}, "notes_on_the_results": {"notes": ["HSE06 puts the valence top at zone-boundary point k = (0.5, 0, 0.5), so the holes' masses may differ from these."], "on_the_method": {"known_error": "We have no test on bands as narrow as its holes', whose masses depend strongly on the functional, and whose real carriers often hop as small polarons."}}, "run_times": {"this_property": ["r²SCAN single point with band energies, 2 runs (14 atoms, 45 k-points): 16 s (bands at 2 k-points) and 27 s (bands at 42 k-points) on 4 vCPUs (AMD EPYC).", "r²SCAN single point with band energies, 5 runs (14 atoms, 45 k-points): from 25 s (bands at 144 k-points) to 48 s (bands at 320 k-points) on 16 vCPUs (AMD EPYC), summing to 3.2 min.", "BoltzTraP2, band interpolation and Boltzmann transport (14 atoms, 11 bands, 671 irreducible k-points): 26 s on 4 vCPUs (Intel Xeon).", "Together these used 56 vCPU-minutes."]}}